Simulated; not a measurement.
{"formula": "Ba6PTe2I3", "space_group": "C2/m", "property": "electric field gradients and quadrupole couplings", "method": {"name": "r²SCAN+rVV10", "program": "dft", "known_error": "In our tests on 74 crystals, 83 quadrupole couplings of various elements lay typically 10% from the measured ones, and within 25% four times in five, though small ones can be far off."}, "notes": ["The gradients are for atoms at rest. Vzz is the tensor's principal value of largest size. A coupling is the size of eQVzz/h, for the isotope's tabulated quadrupole moment Q (Stone, IAEA, INDC(NDS)-0833, 2021). A site's number counts its element's sites in the structure's order.", "Spin–orbit coupling is left out, which can move the gradients at and beside Te and I. In our tests it moved some heavy elements' by next to nothing, and Bi's in Bi₂Se₃ by over half."], "caution": "Some of these results are doubtful; see the notes after them.", "structure": {"cell": {"a": 8.472, "b": 14.632, "c": 8.497, "beta": 109.34}, "sites": [["Ba", "4i", 0.2357, 0, 0.7744], ["Ba", "8j", 0.2296, 0.156, 0.2208], ["P", "2a", 0, 0, 0], ["Te", "4g", 0, 0.3343, 0], ["I", "2d", 0, 0.5, 0.5], ["I", "4h", 0, 0.1743, 0.5]], "relaxed_in": "r²SCAN+rVV10", "starting_structure": "a calculated one from the Alexandria database"}, "values": {"sites": {"Ba1": {"Vzz_1e21_V_per_m2": -3.12, "asymmetry": 0.5, "isotope": "137Ba", "quadrupole_coupling_size_MHz": 17.8, "highest_NQR_line_MHz": 9.25}, "Ba2": {"Vzz_1e21_V_per_m2": -3.2, "asymmetry": 0.43, "isotope": "137Ba", "quadrupole_coupling_size_MHz": 18.3, "highest_NQR_line_MHz": 9.41}, "P": {"Vzz_1e21_V_per_m2": 0.77, "asymmetry": 0.22}, "Te": {"Vzz_1e21_V_per_m2": 2.32, "asymmetry": 0.06}, "I1": {"Vzz_1e21_V_per_m2": 2.9, "asymmetry": 0.07, "Vzz_axis": "along a", "isotope": "127I", "quadrupole_coupling_size_MHz": 48.3, "highest_NQR_line_MHz": 14.5}, "I2": {"Vzz_1e21_V_per_m2": 1.76, "asymmetry": 0.68, "Vzz_axis": "along b", "isotope": "127I", "quadrupole_coupling_size_MHz": 29.2, "highest_NQR_line_MHz": 8.16}}}, "ground_state": {"method": "r²SCAN+rVV10", "program": "dft", "energy_above_hull_meV_per_atom": 0, "magnetic_order": "none"}, "notes_on_the_results": {"notes": ["By Löwdin's projections, I1's p orbital along the axis of Vzz holds 1.76 electrons, and the two across it 1.76 each on average; I2's p orbital along the axis of Vzz holds 1.76 electrons, and the two across it 1.76 each on average. These counts move charge from anions to cations, so they compare only between sites with like neighbours, and to about 0.03 electron. In our tests an imbalance of under 0.2 electron followed the gradient poorly.", "At Ba1, Ba2, P and Te, a coarser mesh of k-points may change the gradient by up to a quarter, or by 0.04 × 10²¹ V/m² where it is small."]}, "run_times": {"this_property": ["r²SCAN+rVV10 single point with electric field gradients, 2 runs (12 atoms): 23 s (192 k-points) and 46 s (448 k-points) on 16 vCPUs (Intel Xeon).", "r²SCAN+rVV10 single point (12 atoms, 192 k-points): 42 s on 16 vCPUs (Intel Xeon).", "Together these used 30 vCPU-minutes."]}}